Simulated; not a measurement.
{"formula": "C8H12ClCu", "space_group": "P-1", "property": "band gap under pressure", "method": {"name": "r²SCAN+rVV10, from cells of slightly less and more volume with the shape and atoms relaxed, at 0 K", "program": "dft", "known_error": "In our tests of r²SCAN on nine mostly stiff crystals without moments, the gap's dE/d ln V was on average 1.0 eV from the measured one and its dE/dP 7 meV per GPa, though a soft crystal's error per GPa can be many times that."}, "notes": ["Its molecules, chains or layers are only weakly bound to one another, so the modulus, and any slope per GPa, is rough.", "The remaining notes are on the crystal's structure and ground state.", "r²SCAN binds monovalent Cu in halides too weakly against divalent Cu and the metal, by 0.3 to 0.5 eV for each Cu atom in our tests against measurement. So it makes the real CuCl, CuBr and CuI unstable, and halides with less Cu too stable.", "r²SCAN+rVV10 puts Cu's and Ag's filled d levels too high, so such a compound's gap is typically 0.6 to 1.1 eV too narrow, and can close."], "caution": "Some of these results are doubtful; see the notes after them.", "structure": {"cell": {"a": 5.161, "b": 7.511, "c": 10.692, "alpha": 82.21, "beta": 87.88, "gamma": 81.47}, "sites": [["Cu", "2i", 0.2348, 0.4356, 0.077], ["C", "2i", 0.0763, 0.8687, 0.6585], ["C", "2i", 0.2023, 0.7273, 0.5728], ["C", "2i", 0.2163, 0.5267, 0.6286], ["C", "2i", 0.256, 0.9967, 0.6973], ["C", "2i", 0.4021, 0.9242, 0.8213], ["C", "2i", 0.4622, 0.4492, 0.7062], ["C", "2i", 0.4823, 0.4224, 0.2104], ["C", "2i", 0.4964, 0.2688, 0.1759], ["H", "2i", -0.0063, 0.7989, 0.744], ["H", "2i", 0.0911, 0.0485, 0.3908], ["H", "2i", 0.0429, 0.5092, 0.6886], ["H", "2i", 0.0892, 0.7476, 0.4862], ["H", "2i", 0.1404, 0.1272, 0.7112], ["H", "2i", 0.2116, 0.4428, 0.5528], ["H", "2i", 0.2668, 0.9398, 0.9016], ["H", "2i", 0.3679, 0.5762, 0.3569], ["H", "2i", 0.3997, 0.7549, 0.5429], ["H", "2i", 0.3983, 0.0244, 0.621], ["H", "2i", 0.4374, 0.3186, 0.7604], ["H", "2i", 0.4399, -0.0025, 0.1662], ["Cl", "2i", 0.026, 0.2927, 0.9471]], "relaxed_in": "r²SCAN+rVV10", "starting_structure": "a measured one from the Crystallography Open Database"}, "values": {"gap_slope_with_pressure_meV_per_GPa": -11.8, "gap_slope_with_log_volume_eV": 0.12, "least_direct_gap_slope_with_log_volume_eV": 0.08, "hydrostatic_bulk_modulus_GPa": 9.9}, "ground_state": {"method": "r²SCAN+rVV10", "program": "dft", "energy_above_hull_meV_per_atom": 144, "band_gap_eV": 3.86, "magnetic_order": "none"}, "notes_on_the_results": {"notes": ["With 2% less and more volume (steps of 0.02 in ln V), and the shape and atoms relaxed, the pressure changes by +0.21 and −0.18 GPa, which is a bulk modulus of 9.9 GPa. Each 1% of volume changes a by 0.31%, b by 0.35% and c by 0.36%, and the angles too.", "The r²SCAN+rVV10 gap changes by −3 meV when squeezed and by +1 meV when stretched, so dE/d ln V is 0.12 eV and dE/dP is −11.8 meV per GPa. The two sides differ, so that slope is rough.", "The least direct gap changes by −3 meV when squeezed and by +1 meV when stretched, so its dE/d ln V is 0.08 eV and its dE/dP is −7.6 meV per GPa. The two sides differ, so that slope is rough.", "A slope of under 1 eV in the volume is within the method's error, so even its sign is unsure.", "The remaining notes are on the crystal's structure and ground state.", "Its volume ends 6% smaller than in the measured structure from which it began. The calculation leaves out thermal and zero-point expansion."]}, "run_times": {"this_property": ["r²SCAN+rVV10 relaxation in a fixed cell, 11 runs (44 atoms, 105 k-points): from 21 s (1 step) to 1.7 min (7 steps) on 16 vCPUs, summing to 12 min.", "r²SCAN+rVV10 single point with band energies, 3 runs (44 atoms, 24 k-points): from 11 s (bands at 46 k-points) to 12 s (bands at 42 k-points) on 16 vCPUs (Intel Xeon), summing to 34 s.", "Together these used 3.3 vCPU-hours."]}}